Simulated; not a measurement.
{"formula": "CaIr2Al2", "space_group": "P4/mbm", "property": "Mössbauer parameters", "of": {"nucleus": "193Ir"}, "method": {"name": "r²SCAN", "program": "dft", "known_error": "These runs use's own PAW data, which differ from the ground state's."}, "notes": ["Spin–orbit coupling is left out, which can move the gradients at and beside Ir. In our tests it moved some heavy elements' by next to nothing, and Bi's in Bi₂Se₃ by over half.", "Where the asymmetry is near 1, the signs and Vzz's axis say little.", "The line was fitted to shifts from −2.26 to +0.26 mm/s, so one outside that range may be further off."], "caution": "The crystal's structure or ground state is in some doubt; see the notes after the results.", "structure": {"cell": {"a": 7.496, "c": 2.881}, "sites": [["Ca", "2a", 0, 0, 0], ["Ir", "4g", 0.1517, 0.6517, 0], ["Al", "4h", 0.3602, 0.8602, 0.5]], "relaxed_in": "r²SCAN", "starting_structure": "a calculated one from the Alexandria database"}, "values": {"sites": {"Ir": {"isomer_shift_mm_per_s": 0.34, "quadrupole_splitting_mm_per_s": 4.79, "Vzz_1e21_V_per_m2": 27.0, "asymmetry": 0.99}}}, "ground_state": {"method": "r²SCAN", "program": "dft", "energy_above_hull_meV_per_atom": 66, "magnetic_order": "none"}, "notes_on_the_results": {"notes": ["The parameters are for atoms at rest. Velocities are for the γ ray of 73 keV. The splitting has the sign of eQVzz, for the ground level's tabulated quadrupole moment Q of +751 mb (Stone, IAEA, INDC(NDS)-0833, 2021).", "At Ir the asymmetry is so near 1 that the quadrupole splitting and Vzz have no sign.", "By Löwdin's projections in the DFT code, Ir's d orbitals hold 8.23 electrons, and dxy + dx²−y² − (dxz + dyz)/2 − dz² is +0.16, with z along the axis of Vzz. These counts move charge from anions to cations, so they compare only between sites with like neighbours, and to about 0.03 electron. A positive imbalance makes Vzz more positive, but uneven p orbitals, which aren't counted, often outweigh it.", "The isomer shift is against Ir metal, from the density at the nucleus by a straight line that is fitted to the measured shifts of 7 sites. So few sites make the known error itself unsure, and five of them are complex ions, which we calculated in salts of our own choice.", "The remaining notes are on the crystal's structure and ground state.", "Another structure of this formula, one from OQMD in space group P4/nmm, lies 34 meV per atom below the crystal."]}, "run_times": {"this_property": ["r²SCAN single point with electric field gradients (10 atoms, 2,430 k-points): 1.7 min on 4 vCPUs (Intel Xeon).", "r²SCAN single point with electric field gradients on a coarser k-mesh as a check (10 atoms, 1,080 k-points): 25 s on 4 vCPUs (Intel Xeon).", "r²SCAN single point (10 atoms, 550 k-points): 30 s on 4 vCPUs (Intel Xeon).", "Together these used 10 vCPU-minutes."]}}